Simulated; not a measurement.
{"formula": "Co2TiGa", "space_group": "Fm-3m", "property": "relaxed structure and ground state", "method": {"name": "r²SCAN+rVV10", "program": "dft", "in_general": "The crystal is relaxed with density functional theory in a plane-wave PAW code, using r²SCAN+rVV10, with spin. That is r²SCAN, a meta-GGA functional, with the nonlocal rVV10 term for dispersion forces. DFT starts from a learned potential's guess (PET-MAD or PET-OMat) where that lies near the starting structure, and from the starting structure too where the guess goes far. A few collinear magnetic orders are tried wherever a moment survives, and the relaxation keeps the starting symmetry unless such an order lowers it. All this is at 0 K, for perfectly ordered crystals, without zero-point energy, spin–orbit coupling or a Hubbard U.", "caveats": ["In our tests, without rVV10, r²SCAN made most magnetic metals' net moments too large, a few by over half. A weak moment can be several times too large, and even a large one may not be real.", "r²SCAN puts the magnetic metals Cr, Fe and Co too low in energy beside many of their compounds, so one that has been made can seem unstable, most of all where that element is among its competing phases. In our tests, the formation energies of CoSb, Co₂P, Zr₂Co, HfCo₂, FeGe, FeSi and Cr₃Si lay about 0.1 to 0.2 eV per atom above measured ones, but those of Pt's alloys with Cr or Fe (CrPt₃, FePt, FePt₃ and Fe₃Pt) lay about as far below."]}, "notes": ["r²SCAN puts the magnetic metals Cr, Fe and Co too low in energy beside many of their compounds, so one that has been made can seem unstable, most of all where that element is among its competing phases. In our tests, the formation energies of CoSb, Co₂P, Zr₂Co, HfCo₂, FeGe, FeSi and Cr₃Si lay about 0.1 to 0.2 eV per atom above measured ones, but those of Pt's alloys with Cr or Fe (CrPt₃, FePt, FePt₃ and Fe₃Pt) lay about as far below.", "In our tests, without rVV10, r²SCAN made most magnetic metals' net moments too large, a few by over half. A weak moment can be several times too large, and even a large one may not be real."], "values": {"volume_Å3_per_atom": 12.19, "density_g_per_cm3": 8.02, "formation_energy_eV_per_atom": -0.522, "cohesive_energy_eV_per_atom": 5.0, "band_gap_eV": 0.0, "magnetic_order": "antiferromagnetic", "net_spin_moment_μB_per_formula_unit": 0.0, "largest_atomic_spin_moment_μB": 1.15}, "structure": {"cell": {"a": 5.799}, "sites": [["Co", "8c", 0.25, 0.25, 0.25], ["Ti", "4a", 0, 0, 0], ["Ga", "4b", 0.5, 0.5, 0.5]], "relaxed_in": "r²SCAN+rVV10", "starting_structure": "a measured one from the Crystallography Open Database", "before_relaxation": {"space_group": "Fm-3m", "cell": {"a": 5.848}, "sites": [["Co", "8c", 0.25, 0.25, 0.25], ["Ti", "4a", 0, 0, 0], ["Ga", "4b", 0.5, 0.5, 0.5]]}}, "measured": ["Measured at an unlisted temperature: a = 5.848 Å (Ooiwa, Journal of the Physical Society of Japan 54, 1581, 1985; COD 1525031). The relaxed volume is 2.5% smaller."], "notes_on_the_results": {"notes": ["Relaxed Co₂TiGa: space group Fm-3m, 4 atoms in the primitive cell, 12.19 Å³ per atom, 8.02 g/cm³", "Neighbours: Co has 4 Ti at 2.51 Å, 4 Ga at 2.51 Å and 6 Co at 2.90 Å. Ti has 8 Co at 2.51 Å and 6 Ga at 2.90 Å. Ga has 8 Co at 2.51 Å and 6 Ti at 2.90 Å.", "Formation energy: −0.522 eV per atom, from ferromagnetic fcc Co (space group Fm-3m, lower in r²SCAN+rVV10 than its usual form), ω-Ti (space group P6/mmm, lower in r²SCAN+rVV10 than its usual form) and α-Ga (space group Cmce).", "Magnetism: antiferromagnetic, with no net moment. Spins are opposed in 1/3 of the Co–Co pairs at 2.90 Å and in 2/3 at 4.10 Å. The spins form alternating (100) layers, 2.9 Å apart. The moments within atomic spheres, whose radii are about 0.4 of each atom's shortest bond and so grow with it, are Co ±1.15 μB.", "This is the lowest state found from nine collinear starts. On the structure relaxed from parallel spins, rougher runs with fewer k-points give the states these energies in meV per Co, by the share of pairs that are opposed: this order (1/3 of Co–Co at 2.89 Å), −28; parallel (0.8 μB on Co and 0.3 μB on Ti), 0; half of Co–Co at 2.89 Å, +50. With each relaxed and with the full k-points, this state lies 38 meV per Co below parallel spins. The list leaves out further states, from +71 up.", "This order strains the crystal by up to 2.5%, which is averaged out in the structure above.", "Band gap (r²SCAN+rVV10): none, so it is a metal. Its electrons could fill whole bands, but these overlap the next by at least 1.94 eV. The density of states at the Fermi level, averaged over about 0.1 eV, is 0.26 per eV per atom."]}, "run_times": {"this_calculation": ["r²SCAN+rVV10 single point, 2 runs (4 atoms, spin-polarised): 5 s (6×6×6 k-mesh) and 17 s (9×9×9 k-mesh, light settings) on 4 vCPUs (AMD EPYC).", "r²SCAN+rVV10 relaxation (4 atoms, 9×9×9 k-mesh, spin-polarised, 5 steps): 6 s on 4 vCPUs (AMD EPYC).", "r²SCAN+rVV10 relaxation, 2 runs (spin-polarised): 11 s (4 atoms, 16×16×16 k-mesh, 4 steps) and 18 s (8 atoms, 392 k-points, 6 steps) on 16 vCPUs.", "r²SCAN+rVV10 single point, 10 runs (light settings): from 4 s (4 atoms, 9×9×9 k-mesh, spin-polarised) to 25 s (8 atoms, 432 k-points, spin-polarised) on 4 vCPUs, summing to 88 s.", "r²SCAN+rVV10 single point (8 atoms, 864 k-points, spin-polarised): 8 s on 16 vCPUs (AMD EPYC).", "r²SCAN+rVV10 single point with band energies (8 atoms, 864 k-points, bands at 207 k-points, spin-polarised): 13 s on 16 vCPUs (Intel Xeon).", "Together these used 21 vCPU-minutes."]}}